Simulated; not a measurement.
{"film": "amorphous In–Ga oxide (In:Ga = 2:1)", "defect": "an oxygen vacancy", "method": "Plane-wave PAW DFT in VASP 6.6.1, with the potentials In_d, Ga_d_GW, Zn, O and H, at 450 eV, in a periodic amorphous cell of about 72 metal atoms, made self-consistent at the one k-point (¼, ¼, ¼). Each run begins with a rough one in PBEsol, which in a charged cell gives a BRMIX warning, as it starts from neutral atoms. Every run is a single point at a structure that r²SCAN relaxed in our DFT code, in a cell that a learned potential had quenched. A defect's structure is a minimum from a search about one site. It needn't be the lowest there, nor its charge the stable one. The cell has one defect for about 100 O, and a uniform background cancels any charge. Its O are matched to the perfect film's by the least movement, which also names any vacant site, and a distance from the defect is from the nearest of that site and its H. r²SCAN and LAK are meta-GGAs, and HSE06 is a screened hybrid. A quadrupole coupling, as NMR sees it, is C_Q = eQV_zz/h, where V_zz is the largest principal value in size of the electric field gradient at the nucleus, with the atoms at rest and no spin. η is that tensor's asymmetry, from 0 to 1, and near 1 the sign of C_Q means little. Q is 2.85783 for ²H, −25.58 for ¹⁷O, 772 for ¹¹⁵In, 107 for ⁷¹Ga and 122 for ⁶⁷Zn, in mb (Pyykkö, Mol. Phys. 116, 1328, 2018), the last good to 8%. The cores are frozen, so their polarisation is left out. The atoms described are any H, any hydroxyl's O, the nearest metal to any H on metal and, where electrons are trapped, the nearby metal or pair of metals whose spheres gain most s electrons in r²SCAN. Beside an H, those must also match the metals that hold the electrons in our DFT code. If that leaves no O or no metal, the most changed one is added, which is that within 4 Å whose 1s level the defect moves most, up or down. In, Ga and Zn count as bonded to O within 2.65, 2.35 and 2.5 Å, and to H within 2.45, 2.2 and 2.25, and H to O within 1.3.", "film's_making": "The film is modelled by 8 cubic, periodic and stoichiometric cells of 180 atoms, with no surface and no hydrogen of their own. A learned potential cooled each from a melt, at 10 K/ps from 1,900 to 700 K, at no pressure. r²SCAN relaxed the cells to zero pressure, though a cube keeps a shear stress of about 1 GPa, and aged them: it put a vacancy (neutral, and +2) or a proton at each O, or a hydride beside each metal atom, relaxed, undid that and relaxed again, and kept any form that was over 0.04 eV lower with no O–O or metal–metal bond. A wider search can still find lower ones. A sputtered or ALD film isn't made so, and its structure may differ.", "known_errors": "Against PySCF's r²SCAN with all electrons in 11 small molecules, the gradients at In, Ga and Zn were on average 10 to 12% too small with the usual potentials, and 2 to 4% with semicore ones, which free the next s and p shells. With either they were about 4% too small at O, and 3% too large at H. In four cells of amorphous InGaZnO₄, semicore potentials raised In's by 10%, Ga's by 9% and Zn's by 4%. No value here is corrected for that. In five defects' cells with the usual potentials, a cutoff of 600 eV or four k-points moved an element's in r²SCAN by under 1% on average. No larger cell was tried, and no second code has repeated a film.", "lab_check": "Against seven measured couplings of Zn, Ga and O in crystalline oxides and hydroxides, r²SCAN's median miss was 20%, which misses our bar of 15%, LAK's 20% and HSE06's 18%. r²SCAN's were 20 to 26% too small at three Ga, 43% at the one Zn, and up to 17% too large at three O. With semicore potentials, which we tried afterwards, its median miss was 18%. We found none at In or H, or in a film.", "series": "Quadrupole couplings: oxygen vacancies in amorphous In–Ga oxide (In:Ga = 2:1)", "cell": {"name": "cell 7, site 164", "atoms_with_no_defect": "In48 Ga24 O108", "side_Å": 13.21, "film's_density_g/cm³": 6.44}, "charge": "+2", "metals_about_the_vacant_site_in_the_perfect_film": "InGa2", "atoms_within_4_Å_of_the_defect_or_described_below,_by_their_numbers_in_this_cell,_xyz_in_Å": "the vacant site: 0.00 0.00 0.00; O 117: 1.88 0.30 -1.69; Ga 58: 1.14 -2.25 0.59; In 28: -0.95 1.24 2.20; O 128: -2.58 0.42 1.00; O 92: 0.71 -2.42 -1.26; O 101: 2.55 -1.07 0.67; In 1: -1.42 -1.86 -1.71; Ga 62: 1.31 2.01 -1.71; O 83: 0.18 -2.03 2.14; O 153: 1.02 1.79 2.30; O 75: -0.40 2.21 -2.23; O 114: -1.00 2.93 0.82; O 148: -0.56 -0.67 -3.19; O 132: -1.88 -2.82 0.23; Ga 64: 3.35 -0.32 -0.80; In 26: 1.50 -1.28 -3.18; O 98: 2.04 3.11 -0.40; In 29: -3.37 -1.51 1.06; O 85: -3.35 -0.88 -1.73", "about_this_form": ["The film doesn't go back once this defect is undone, so its changes include a lasting rearrangement."], "nuclei": [{"nucleus": "¹⁷O of atom 117", "is": "the most changed O within 4 Å", "neighbours_(and_how_many_O_each_metal_has)": "Ga at 1.80 Å (4 O), Ga at 1.82 Å (4 O), In at 2.20 Å (6 O)", "from_the_defect_Å": 2.54, "in_the_perfect_film": "Ga at 1.87 Å (4 O), Ga at 1.95 Å (4 O), Ga at 1.97 Å (5 O), In at 2.44 Å (6 O)", "moved_from_there_Å": 0.36, "in_the_perfect_film_in_r²SCAN": {"C_Q_MHz": 2.39, "η": 0.4}, "C_Q_MHz": {"r²SCAN": 5.28, "LAK": 4.9, "HSE06": 5.48}, "η": {"r²SCAN": 0.29, "LAK": 0.28, "HSE06": 0.3}}, {"nucleus": "⁷¹Ga of atom 62", "is": "the most changed metal within 4 Å", "neighbours": "O at 1.80, 1.80, 1.86 and 1.88 Å; nearest metal In at 2.91 Å", "from_the_defect_Å": 2.94, "in_the_perfect_film": "O at 1.86, 1.86, 1.92, 1.97 and 2.35 Å; nearest metal In at 3.15 Å", "moved_from_there_Å": 1.13, "in_the_perfect_film_in_r²SCAN": {"C_Q_MHz": 19.5, "η": 0.87}, "C_Q_MHz": {"r²SCAN": 16.3, "LAK": 16.4, "HSE06": 17.0}, "η": {"r²SCAN": 0.42, "LAK": 0.41, "HSE06": 0.42}}], "other_atoms_within_4_Å": {"columns": "the atom (and its neighbours), its distance from the defect in Å, C_Q in MHz in the perfect film in r²SCAN, the same here in r²SCAN, LAK and HSE06, and η here in r²SCAN", "rows": ["Ga 58 (4 O, was 5 O) 2.59 8.9 14.9 14.9 15.4 0.61", "In 28 (5 O, was 7 O) 2.70 -163 253 248 267 0.58", "O 128 (In2Ga, was In3Ga) 2.80 3.23 4.98 4.62 5.22 0.66", "O 92 (In3Ga) 2.82 -2.04 3.55 3.40 3.66 0.60", "O 101 (InGa2) 2.85 5.72 5.83 5.35 6.08 0.14", "In 1 (5 O) 2.90 252 225 220 238 0.91", "O 83 (In2Ga, was In3Ga) 2.95 3.18 5.10 4.77 5.32 0.81", "O 153 (In3) 3.09 5.70 5.06 4.63 5.32 0.42", "O 75 (In2Ga) 3.16 4.24 5.62 5.14 5.88 0.33", "O 114 (In4, was In4Ga) 3.20 2.13 1.64 1.49 1.80 0.74", "O 148 (In3) 3.31 4.68 5.20 4.77 5.48 0.74", "O 132 (In4) 3.40 -2.14 2.91 2.73 3.07 0.78", "Ga 64 (4 O) 3.46 14.3 -16.4 -16.5 -17.3 0.98", "In 26 (6 O) 3.74 221 158 155 168 0.81", "O 98 (In3Ga) 3.74 2.05 1.96 1.82 2.08 0.85", "In 29 (5 O) 3.85 181 113 111 118 0.67", "O 85 (In3) 3.87 3.88 4.33 4.10 4.53 0.62"]}, "run_times": ["r²SCAN ground state, with core levels and field gradients, in VASP, 2 runs (179 to 180 atoms): 629 to 745 s each on 16 vCPUs (AMD EPYC).", "LAK ground state, with core levels and field gradients, in VASP (179 atoms): 1,087 s on 16 vCPUs (AMD EPYC).", "HSE06 ground state, with core levels and field gradients, in VASP (179 atoms): 3,909 s on 16 vCPUs (AMD EPYC)."]}